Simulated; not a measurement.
{"formula": "V4CrAl", "space_group": "C2/m", "property": "altermagnetism and spin splitting", "method": {"name": "r²SCAN", "program": "dft", "known_error": "Its classing of a given order agreed with a second analysis for all 137 antiferromagnets in our tests, so it is as sure as the calculated order and structure."}, "notes": ["The remaining notes are on the crystal's structure and ground state.", "r²SCAN puts the magnetic metals Cr, Fe and Co too low in energy beside many of their compounds, so one that has been made can seem unstable, most of all where that element is among its competing phases.", "r²SCAN can give a metal moments that are too large, or that the real one lacks, and can choose the wrong order."], "structure": {"cell": {"a": 8.978, "b": 4.234, "c": 5.231, "beta": 124.66}, "sites": [["V", "4i", 0.3244, 0, 0.1521], ["V", "4i", 0.3424, 0, 0.6593], ["Cr", "2a", 0, 0, 0], ["Al", "2c", 0, 0, 0.5]], "relaxed_in": "r²SCAN", "starting_structure": "a calculated one from the Alexandria database"}, "values": {"is_altermagnet": false, "largest_spin_moment_within_a_sphere_μB": 2.05}, "ground_state": {"method": "r²SCAN", "program": "dft", "energy_above_hull_meV_per_atom": 107, "magnetic_order": "antiferromagnetic"}, "notes_on_the_results": {"notes": ["In the calculated order, spins are parallel out to 2.53 Å, and opposed in all of the Cr–V1 pairs at 2.55 Å and in half of the V1–V2 pairs at 2.56 Å. An element's sites are numbered as they come in the structure. The real crystal's pattern can be another.", "It isn't an altermagnet, since a translation takes one spin's atoms to the other's, which makes the two spins' bands the same at every k-point. None of the orders that were searched is one."]}}